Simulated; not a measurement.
{"formula": "SrHfN2", "space_group": "R-3m", "property": "point defect", "of": {"defect": "interstitial N"}, "method": {"name": "HSE06 supercell at one k-point, with the atoms held where r²SCAN left them after a search in PBEsol, and corrected for its size", "program": "VASP 6.6.1, with our DFT code for the band gap and the permittivities, our DFT code for the step to the valence-band top, and pydefect 0.10.1 for the correction", "known_error": "This sort of defect wasn't checked systematically, but donors' levels deeper than 0.1 eV were 0.3 eV from measured ones on average, and anion vacancies' 0.5 eV. Any check of this hybrid's levels against measurement, here or in the notes, used r²SCAN's step from the supercell's highest filled level to the valence-band top. None was repeated with the hybrid's own step, which is used here. That step is calculated in our DFT code, and is taken to be the same in VASP."}, "notes": ["Charges from +3 to −3 were calculated, in a supercell of 64 atoms whose images lie 9.7 Å apart. There, at one mean-value k-point, away from Γ, VASP relaxed 24 defect structures with PBEsol, and then, with r²SCAN, the best at each charge that the defect held. A relaxation stops, often at its first step in the second functional, once it is predicted to gain under 4 meV more in the first or 8 meV in the second, and that gain is counted. One that runs out of steps may have up to 50 meV left. The size correction (after Kumagai and Oba) uses a static permittivity of 39 to 143 by axis.", "Each charge's spin was chosen at a k-point that splits degenerate levels, and in PBEsol unless another came close there, so a higher one may be the true one. Only its likeliest places were calculated, so a lower one may have been missed. Only the nearest neighbours are listed, so longer bonds may be left out.", "The remaining notes are on the crystal's structure and ground state.", "A real form can lie above another if it is made at high pressure or temperature. DFT can also misrank two forms, as r²SCAN puts rutile above anatase, and hcp Co above bcc."], "caution": "Some of these results are doubtful; see the notes after them.", "values": {"host_band_gap_eV": 1.19, "stable_charges": [2, 1, -1], "further_charges_may_be_stable": true, "transition_levels": [{"charges": "+2/+1", "above_valence_band_eV": 0.14, "below_conduction_band_eV": 1.05}, {"charges": "+1/-1", "above_valence_band_eV": 0.83, "below_conduction_band_eV": 0.36}]}, "structure": {"cell": {"a": 3.341, "c": 17.712}, "sites": [["Sr", "3a", 0, 0, 0], ["Hf", "3b", 0, 0, 0.5], ["N", "6c", 0, 0, 0.2328]], "relaxed_in": "r²SCAN", "starting_structure": "a calculated one from the Materials Project"}, "ground_state": {"method": "r²SCAN", "program": "our DFT code", "energy_above_hull_meV_per_atom": 17, "magnetic_order": "none"}, "notes_on_the_results": {"notes": ["VASP then ran HSE06 on five of the defect's structures and on the perfect cell, with the atoms held. Those are the states that were stable in r²SCAN or might become so, and the hybrid hasn't tested any other charge. The valence-band top is the perfect cell's highest level, moved by HSE06's own step from its k-point to the true top, and the gap of 1.2 eV is HSE06's by our DFT code. These values leave out spin–orbit coupling, which narrows the ground state's gap by 0.04 eV. The step from the perfect cell's highest filled level to the valence-band top is 0.46 eV, by two HSE06 runs in our DFT code on r²SCAN's structures: the perfect supercell at its one k-point, and the crystal's own cell on a k-mesh. Having only one k-point shifts that level, usually downwards through the exact exchange, and counting the step from it cancels that error.", "As the Fermi level rises through the gap, the defect's charge goes from +2 to +1, then −1. (+2/+1) lies 0.14 eV above the valence-band top and 1.05 eV below the conduction-band bottom. (+1/−1) lies 0.83 eV above the valence-band top and 0.36 eV below the conduction-band bottom. It takes more than one electron at once, but there the charge 0 lies 0.07 eV higher, so near that a negative U isn't shown.", "Counting from the valence-band top, the study from r²SCAN's energies, in the same gap, has (+3/+2) at 0.09 eV; (+2/+1) at 0.34 eV; (+1/−1) at 0.88 eV. That study's figures are by VASP.", "At a charge of −1, it has 1 N at 1.32 Å. At a charge of +1, with two unpaired electrons and 71% of the atoms' spin on two N, it has 1 N at 1.30 Å. At a charge of +2, with one unpaired electron and 72% of the atoms' spin on two N, it has 1 N at 1.22 Å.", "At a charge of +1, HSE06 leaves a force of 2.2 eV/Å, net of any in the perfect cell, on an atom, so that state might gain up to some tenths of an eV by relaxing.", "That near the valence-band top, and at so high a charge, (+2/+1) may not lie in the gap at all, given the error of the correction for the cell's size.", "The remaining notes are on the crystal's structure and ground state.", "The crystal lies 17 meV per atom above another structure of this formula, one from the Materials Project in space group P4/nmm.", "At its size, the gap in r²SCAN is typically 20 to 40% too narrow, by our tests, and can be under half the real one."]}, "run_times": {"this_property": ["Our DFT code, r²SCAN single point (4 atoms, 196 k-points): 7 s on 4 vCPUs (Intel Xeon).", "Our DFT code, HSE06 single point (4 atoms, 256 k-points): 21 s on 16 vCPUs (AMD EPYC).", "Our DFT code, r²SCAN single point with band energies (4 atoms, 432 k-points, bands at 4 k-points): 10 s on 4 vCPUs (Intel Xeon).", "Our DFT code, r²SCAN DFPT Γ-point phonons, permittivity and Born charges with their ground state (4 atoms, 400 k-points, 1,350-point k-mesh for the density and further k-points of its own for the field's response): 3.5 min on 4 vCPUs (AMD EPYC).", "pydefect, finite-size charge corrections, 30 runs: 2 to 3 s each on 4 vCPUs, summing to 67 s.", "Our DFT code, HSE06 single point of the perfect supercell for the step to the valence-band top (64 atoms, 1 k-point): 48 s on 16 vCPUs (Intel Xeon).", "Our DFT code, HSE06 single point with band edges for the step to the valence-band top (4 atoms, 405 k-points): 37 s on 16 vCPUs (Intel Xeon).", "Its runs, timed or not, include those on the perfect crystal, and the semilocal search for the defect's structures."]}}